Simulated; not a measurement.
{"what": "Decomposition of CH4 in the gas", "formula": "CH4", "about": "The first step by which one uncharged molecule falls into two, in the gas, which competes with atomic layer deposition. Routes of several steps, chains of radicals, reactions between molecules and those on surfaces weren't searched, and any of them can be far faster. The molecule is a precursor, a co-reactant or a possible by-product of a cycle that deposits a conductor, and may never have been made. Formulas show which atoms are joined, and no multiple bonds.", "method": {"program": "Our DFT code, in Gaussian basis sets, with all electrons and scalar relativity (X2C), but for the values that are marked as in plane waves.", "search": "The learned potential OrbMol-v2 searched each species' shapes, conformers and spins. It also ranked the breaking of every bond outside a ring, and the usual eliminations, in which an atom or group moves through a ring of up to six to another that then leaves. It sought the saddles of up to six with low products. DFT followed the loss of each ligand from a metal, and what the potential found likeliest of the rest. Retro-ene steps, those that break two bonds of a ring, and most within one alkyl group weren't searched.", "structures": "The lowest few forms of each low spin, and the saddles, were relaxed in PBE0-D3(BJ), which also gave the harmonic vibrations. That used x2c-TZVPPall on C and H, and the energies' basis on other atoms.", "energies": "Single points on those structures, each with a search for lower electronic states, in x2c-TZVPPall (quadruple zeta from K on) with added diffuse functions, and with no counterpoise correction. Open shells are unrestricted, and so is a singlet where that lowers it. Each species has the spin that is lowest in ωB97M-V, which is the main method, and a saddle has the molecule's. ωB97M(2) is a double hybrid, which can fail badly for a partly filled d shell.", "CCSD(T)": "On restricted Hartree–Fock orbitals, in x2c-TZVPPall, plus MP2's change on going to x2c-QZVPPall with added diffuse functions. Hf to Hg instead have cc-pwCVTZ-PP and cc-pwCVQZ-PP, with core potentials. The valence is correlated, with any shells just under it. It isn't extrapolated to a complete basis.", "ωB97M-V in PySCF": "A repeat in a second code, PySCF, on the same structures, in def2-TZVPPD, which has core potentials beyond Kr and otherwise no relativity.", "plane_waves": "Four functionals that are used on metals' surfaces are shown for comparison, and enter no rate. They are PAW single points on the same structures and spins, with 10 Å or more between periodic images, and cutoffs centred on 510 or 570 eV. RPBE has no dispersion, and optB88-vdW is close kin to rev-vdW-DF2, so their agreement shows little.", "thermal_terms": "An ideal gas of rigid rotors with unscaled harmonic vibrations, in one conformer. The entropy of modes under about 100 cm⁻¹ is damped by Grimme's formula. All the methods share these terms, and the spin–orbit shift.", "charges_and_bond_orders": "Intrinsic charges come from our DFT code's own form of intrinsic atomic orbitals, and bond orders are Wiberg–Mayer indices in similar orbitals.", "rates": "A channel with a saddle has transition-state theory's rate, with no tunnelling. One without is a rough ceiling, as no path was calculated: the equilibrium constant, times the rate at which its products would rejoin at every collision of hard spheres 5 Å across. That ceiling and kT/h cap every channel. A barrier to rejoining, a change of spin or the need to line up can make the real rate lower by powers of ten. Each is then slowed to 100 Pa of N2 by Lindemann and Hinshelwood's formula, with strong collisions and harmonic states. They're forward rates alone, and an error of 10 kJ/mol changes one 8-fold at 300 °C. The shared entropies' error can be tenfold too, and isn't in the spread."}, "check_against_measurements": "On 36 measured main-group bond enthalpies (nearly all to H, halogens or alkyls, and none of them to Ga or In), ωB97M-V is off by a mean of 10 kJ/mol (3.1%), and passes the marks that were set beforehand. Against 5 measured rates of silanes' and aluminium alkyls' eliminations at high pressure, the rates were off by a mean factor of 18.1 in ωB97M-V, 19.8 in PBE0-D3(BJ) and 86.0 in r²SCAN-D4. As free-energy barriers, in ωB97M-V, 8 differences between them of over 0.2 eV (0.68 on average) were 29% off, and 100% had the right sign. So ωB97M-V missed our pass mark (tenfold, with differences under 50% off and 85% right in sign). No transition metal's rate was checked, nor the slowing at low pressure.", "searched": {"starts_of_the_molecule": 16, "channels_ranked_by_the_learned_potential": 1, "saddles_sought": 0, "saddles_that_it_found": 0}, "channels": [{"reaction": "CH4 → CH3 + H", "how": "a covalent bond breaks", "products_less_the_molecule": {"enthalpy_at_298_K_kJ_per_mol": {"ωB97M-V": 438.7, "PBE0-D3(BJ)": 426.1, "r²SCAN-D4": 419.3, "ωB97M(2)": 440.6, "CCSD(T)": 436.2, "ωB97M-V in PySCF": 439.0}, "agreement": "They agree on its sign, and span 21 kJ/mol, or 5% of ωB97M-V's.", "the_same_in_plane_waves": {"rev-vdW-DF2": 439.2, "r²SCAN+rVV10": 419.1, "optB88-vdW": 433.9, "RPBE": 416.9}, "PBE0-D3(BJ)_entropy_at_298_K_and_1_bar_J_per_mol_K": 123}, "ceiling_on_the_forward_rate_at_300_°C": {"log10_per_s_in_100_Pa_of_N2": {"ωB97M-V": -26.8, "PBE0-D3(BJ)": -25.8, "r²SCAN-D4": -25.2, "ωB97M(2)": -27.0, "CCSD(T)": -26.6}, "in_ωB97M-V": {"at_high_pressure": {"log10_per_s": -22.8, "Arrhenius_energy_kJ_per_mol": 442, "log10_of_the_prefactor_per_s": 17.5}, "log10_of_the_share_of_10_Pa_of_this_reactant_that_this_step_alone_would_split_at_equilibrium": -14.7}}}], "these_channels_together": {"conditions": "10 Pa of the vapour in 100 Pa of N2. In ωB97M-V at 300 °C the fastest is CH4 → CH3 + H, which has only a ceiling. It's for single molecules, with no oligomer counted.", "fastest_of_them_at_300_°C": "the same in every method", "log10_of_the_ceiling_on_the_forward_rate_per_s": {"100 °C": {"ωB97M-V": -48.0, "PBE0-D3(BJ)": -46.3, "r²SCAN-D4": -45.4, "ωB97M(2)": -48.2, "CCSD(T)": -47.7}, "200 °C": {"ωB97M-V": -35.2, "PBE0-D3(BJ)": -33.9, "r²SCAN-D4": -33.2, "ωB97M(2)": -35.3, "CCSD(T)": -34.9}, "300 °C": {"ωB97M-V": -26.8, "PBE0-D3(BJ)": -25.8, "r²SCAN-D4": -25.2, "ωB97M(2)": -27.0, "CCSD(T)": -26.6}, "400 °C": {"ωB97M-V": -21.0, "PBE0-D3(BJ)": -20.1, "r²SCAN-D4": -19.6, "ωB97M(2)": -21.1, "CCSD(T)": -20.8}}, "spread_across_methods_in_powers_of_ten": {"100 °C": 2.8, "200 °C": 2.2, "300 °C": 1.8, "400 °C": 1.5}, "°C_at_which_the_ceiling_on_the_forward_rate_reaches_0.01_per_s": {"ωB97M-V": "over 800", "PBE0-D3(BJ)": "over 800", "r²SCAN-D4": "over 800", "ωB97M(2)": "over 800", "CCSD(T)": "over 800"}, "°C_at_which_CH4 → CH3 + H_alone_would_split_1%_of_10_Pa_of_its_reactant_at_equilibrium": {"ωB97M-V": "over 800", "PBE0-D3(BJ)": "over 800", "r²SCAN-D4": "over 800", "ωB97M(2)": "over 800", "CCSD(T)": "over 800"}}, "species": [{"species": "CH4", "spin_in_ωB97M-V": "singlet", "in_PBE0-D3(BJ)": {"bond_lengths_Å": {"C–H": [1.09]}, "dipole_moment_D": 0.0, "highest_filled_level_eV": -10.98, "orbital_gap_eV": 10.92, "zero_point_energy_kJ_per_mol": 117.4, "entropy_at_298_K_J_per_mol_K": 186, "atoms_Å": "C 0.000 0.000 0.000; H 0.445 -0.873 -0.475; H -1.022 0.125 -0.354; H -0.004 -0.137 1.080; H 0.582 0.885 -0.251"}}, {"species": "CH3", "spin_in_ωB97M-V": "doublet", "in_PBE0-D3(BJ)": {"bond_lengths_Å": {"C–H": [1.08]}, "atoms_Å": "C 0.000 0.000 0.000; H 0.208 0.568 0.894; H -0.318 -1.029 0.076; H 0.110 0.460 -0.970"}}, {"species": "H", "spin_in_ωB97M-V": "doublet"}], "relaxed_again_in_plane_waves": {"method": "From the same search, relaxed in rev-vdW-DF2 with the spin held, and with vibrations by finite differences. Its entropy is harmonic, at 1 bar, with softer modes raised to 50 cm⁻¹.", "species": [{"species": "CH4", "in_rev-vdW-DF2": {"spin": "singlet", "entropy_at_298_K_J_per_mol_K": 186, "wavenumbers_cm⁻¹_(imaginary_as_negative)": "1293 1293 1293 1512 1512 2954 3063 3063 3063"}}]}, "run_times": ["search over shapes, conformers and spins, with the learned potential OrbMol-v2, 2 runs (4 to 5 atoms): 14 to 16 s each on 4 vCPUs (AMD EPYC, Intel Xeon).", "rev-vdW-DF2 relaxations and vibrations in plane waves, in our DFT code (5 atoms): 128 s on 8 vCPUs (AMD EPYC).", "single points in four functionals in plane waves, in our DFT code, 4 runs (1 to 5 atoms): 53 to 71 s each on 8 vCPUs (AMD EPYC).", "PBE0-D3(BJ) relaxations and vibrations, in our DFT code, 3 runs (1 to 5 atoms): 3 to 11 s each on 4 vCPUs (AMD EPYC).", "single points in four functionals, with PBE0's charges and bond orders, in our DFT code, 3 runs (1 to 5 atoms): 4 to 11 s each on 4 vCPUs (AMD EPYC).", "survey of the ways to fall apart, with the learned potential OrbMol-v2 (5 atoms): 31 s on 4 vCPUs (Intel Xeon).", "CCSD(T) in a triple-zeta basis, and MP2 in a quadruple-zeta one, in our DFT code, 3 runs (1 to 5 atoms): 2 to 5 s each on 4 vCPUs (AMD EPYC)."]}